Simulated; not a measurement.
{"material": "amorphous Al₂Si₂O₇ on monolayer MoSe₂", "family": "amorphous insulators on monolayer channels", "design": {"channel": "MoSe2", "host": "Si", "guest": "Al", "share": 0.5, "nitrogen": 0}, "what": "one cell of amorphous Al₂Si₂O₇", "formula": "Al22O77Si22", "method": "Quenched from the melt with the learned potential PET-MAD, which also gave the vibrations, and relaxed with its cell in r²SCAN (our DFT code). The gap with vibrations is from one snapshot, so its difference from the gap at rest is noisy. A gap is at Γ. It passes over one filled level for every 20 anions, and up to as many empty ones that are spread over fewer than ten atoms. The optical permittivity is from r²SCAN in VASP.", "check_against_measurements": {"summary": "This method failed its check, against 20 barriers for holes by photoemission on MoS₂ and WS₂ of one or more layers. A change of insulator was 1.31 eV off (root mean square), where 0.5 was allowed and predicting no change gives 1.28. The values were 1.0 eV off, and the worst, one each of TiO₂ and ZnO, 2.5 eV. Three changes of channel on silica were 0.95 eV off, against 0.57. Six conduction edges by internal photoemission were from 0.4 eV too low to 1.4 eV too high. These figures are from before hydrogen was tethered to the anions in the melt. The channel's gap, which the barrier for electrons subtracts, is unchecked, as are the density, the permittivity and the bonds.", "properties": {}}, "caveats": ["By our own rule, a cell is partly crystallised if its cations' strongest Bragg peak is over half a perfect crystal's. Glassy ones have 0.15 to 0.4 of it, and some lie between.", "The hybrid's gaps of these glasses can miss those of real films by about 2 eV either way. Silica's is 9.9 eV against a measured 8.9 (Afanas'ev and Stesmans, 2000)."], "quench_ps": 13.8, "partly_crystallised": false, "density_g_cm3": 2.507, "optical_permittivity_zz": 2.336, "gap_ev": {"r2scan": 5.024, "hse06": 6.137, "dielectric_dependent_pbe0": 8.743, "dielectric_dependent_pbe0_with_vibrations": 8.454}, "cations": {"Al": {"anions_around": 4.318, "median_bond_angstrom": 1.792}, "Si": {"anions_around": 4.045, "median_bond_angstrom": 1.622}}, "largest_force_left_ev_angstrom": 0.033, "structure_from_learned_potential": {"lattice_angstrom": [[11.803, 0.0, 0.0], [0.0, 11.803, 0.0], [0.0, 0.0, 11.803]], "sites_fractional": [["O", 0.1156, 0.4632, 0.6664], ["O", 0.3762, 0.6022, 0.2198], ["O", 0.5454, 0.4663, 0.1972], ["O", 0.4542, 0.8989, 0.8343], ["O", 0.0601, 0.8923, 0.0791], ["O", 0.3458, 0.4019, 0.1213], ["O", 0.2331, 0.993, 0.4362], ["Si", 0.1996, 0.8617, 0.389], ["O", 0.643, 0.6414, 0.0984], ["O", 0.2216, 0.0183, 0.9764], ["O", 0.8066, 0.6466, 0.3369], ["O", 0.6249, 0.1025, 0.1844], ["O", 0.5128, 0.5118, 0.8629], ["O", 0.5805, 0.1395, 0.4216], ["Al", 0.4466, 0.8806, 0.3112], ["O", 0.3755, 0.4086, 0.3372], ["Si", 0.5241, 0.0543, 0.5052], ["Al", 0.6633, 0.1804, 0.3072], ["O", 0.0161, 0.7072, 0.6796], ["Si", 0.207, 0.688, 0.9467], ["O", 0.019, 0.0751, 0.3404], ["Si", 0.8625, 0.5966, 0.2185], ["Si", 0.3736, 0.2862, 0.0543], ["Al", 0.8873, 0.6182, 0.6919], ["Si", 0.6512, 0.5078, 0.1193], ["O", 0.7393, 0.0748, 0.8061], ["Al", 0.6745, 0.4285, 0.4037], ["O", 0.1567, 0.6495, 0.2907], ["O", 0.4981, 0.9256, 0.4466], ["Al", 0.9044, 0.9083, 0.5712], ["Al", 0.9725, 0.7829, 0.8271], ["Al", 0.7519, 0.0505, 0.6524], ["O", 0.1493, 0.4315, 0.3429], ["O", 0.0345, 0.5904, 0.4622], ["Si", 0.0074, 0.4004, 0.7228], ["O", 0.2588, 0.8061, 0.8736], ["Al", 0.3842, 0.5518, 0.812], ["O", 0.4643, 0.7185, 0.4985], ["O", 0.6689, 0.7596, 0.4587], ["O", 0.41, 0.0891, 0.567], ["Si", 0.0798, 0.0105, 0.7246], ["O", 0.8636, 0.2407, 0.4422], ["Al", 0.0356, 0.9713, 0.2121], ["O", 0.7429, 0.4015, 0.5292], ["O", 0.7609, 0.2078, 0.648], ["Al", 0.1647, 0.1094, 0.3339], ["O", 0.4322, 0.1905, 0.1345], ["O", 0.5033, 0.8107, 0.0382], ["O", 0.0481, 0.1625, 0.9901], ["Si", 0.5342, 0.9037, 0.946], ["Al", 0.2902, 0.0088, 0.5867], ["O", 0.2684, 0.5799, 0.9011], ["Al", 0.1451, 0.8963, 0.9554], ["Al", 0.2664, 0.6952, 0.2106], ["O", 0.6709, 0.322, 0.3107], ["O", 0.1501, 0.0832, 0.1793], ["O", 0.888, 0.6963, 0.1297], ["O", 0.4563, 0.3142, 0.9506], ["Si", 0.502, 0.0738, 0.1302], ["O", 0.5936, 0.5524, 0.403], ["O", 0.2342, 0.7309, 0.0722], ["Al", 0.3378, 0.7196, 0.5808], ["Si", 0.5612, 0.6809, 0.4043], ["O", 0.8642, 0.2481, 0.8848], ["O", 0.3848, 0.6905, 0.7335], ["O", 0.6173, 0.9961, 0.5944], ["O", 0.206, 0.0521, 0.6964], ["Si", 0.1709, 0.1252, 0.0428], ["Al", 0.5833, 0.844, 0.5596], ["O", 0.7796, 0.0512, 0.0473], ["O", 0.6335, 0.3166, 0.821], ["O", 0.8896, 0.9346, 0.1875], ["O", 0.7733, 0.4972, 0.1841], ["O", 0.3093, 0.817, 0.3106], ["Si", 0.4112, 0.472, 0.2192], ["O", 0.2649, 0.3763, 0.5238], ["O", 0.8934, 0.8078, 0.468], ["Al", 0.7211, 0.8057, 0.7686], ["O", 0.2438, 0.6012, 0.58], ["Si", 0.5637, 0.3934, 0.9079], ["O", 0.8095, 0.6275, 0.5688], ["O", 0.3353, 0.8668, 0.6476], ["Si", 0.8269, 0.2981, 0.5589], ["O", 0.4408, 0.9827, 0.2111], ["O", 0.8092, 0.9054, 0.6899], ["O", 0.0004, 0.1093, 0.7763], ["Si", 0.2449, 0.4644, 0.624], ["O", 0.9206, 0.4961, 0.7616], ["Si", 0.7595, 0.003, 0.1743], ["O", 0.0367, 0.9512, 0.6103], ["O", 0.9427, 0.3273, 0.6264], ["Al", 0.7447, 0.2273, 0.8039], ["O", 0.5236, 0.0287, 0.0013], ["Si", 0.2568, 0.3602, 0.3882], ["O", 0.2371, 0.2282, 0.363], ["O", 0.5327, 0.7551, 0.2875], ["O", 0.0695, 0.908, 0.8206], ["O", 0.0604, 0.3196, 0.8209], ["O", 0.074, 0.7204, 0.9243], ["O", 0.1985, 0.7813, 0.5021], ["O", 0.8353, 0.7125, 0.7959], ["O", 0.6829, 0.8877, 0.176], ["Al", 0.9219, 0.829, 0.0785], ["Al", 0.5998, 0.7701, 0.1429], ["Si", 0.9929, 0.2109, 0.8724], ["Al", 0.7803, 0.9838, 0.9199], ["O", 0.6649, 0.8818, 0.8935], ["Al", 0.8874, 0.1047, 0.4015], ["O", 0.9745, 0.5277, 0.2542], ["O", 0.0963, 0.8744, 0.3075], ["Si", 0.3611, 0.8199, 0.7795], ["O", 0.3418, 0.4536, 0.7141], ["O", 0.7855, 0.0842, 0.2922], ["O", 0.8381, 0.0317, 0.5224], ["Si", 0.0795, 0.5497, 0.3385], ["Al", 0.1033, 0.67, 0.5618], ["O", 0.6502, 0.426, 0.0108], ["O", 0.8845, 0.8699, 0.9355], ["Si", 0.8071, 0.705, 0.4592], ["O", 0.2509, 0.2333, 0.0252], ["O", 0.607, 0.7783, 0.685]]}, "structure_after_r2scan": {"lattice_angstrom": [[11.94, -0.01, 0.1], [-0.01, 11.9, 0.326], [0.1, 0.326, 11.402]], "sites_fractional": [["O", 0.1113, 0.482, 0.6658], ["O", 0.3616, 0.6025, 0.2038], ["O", 0.5346, 0.477, 0.1945], ["O", 0.4525, 0.8961, 0.8296], ["O", 0.0547, 0.8949, 0.0831], ["O", 0.3465, 0.3967, 0.1177], ["O", 0.2325, 0.9883, 0.4343], ["Si", 0.1961, 0.8579, 0.3961], ["O", 0.648, 0.6495, 0.0892], ["O", 0.2295, 0.0149, 0.9746], ["O", 0.8094, 0.6555, 0.3467], ["O", 0.6257, 0.0963, 0.174], ["O", 0.5171, 0.5145, 0.8597], ["O", 0.5774, 0.1355, 0.4089], ["Al", 0.4435, 0.8714, 0.3143], ["O", 0.3622, 0.4116, 0.3401], ["Si", 0.5222, 0.0503, 0.4999], ["Al", 0.6607, 0.181, 0.2918], ["O", 0.0157, 0.7003, 0.6909], ["Si", 0.2055, 0.6878, 0.9486], ["O", 0.0197, 0.0723, 0.3372], ["Si", 0.8584, 0.6014, 0.2299], ["Si", 0.3799, 0.2842, 0.0532], ["Al", 0.8856, 0.6166, 0.7081], ["Si", 0.6451, 0.5174, 0.1199], ["O", 0.7356, 0.0847, 0.8007], ["Al", 0.6898, 0.4386, 0.3641], ["O", 0.1448, 0.6449, 0.2767], ["O", 0.4981, 0.9206, 0.4484], ["Al", 0.9003, 0.9142, 0.5748], ["Al", 0.975, 0.7774, 0.8367], ["Al", 0.7482, 0.0588, 0.6463], ["O", 0.1404, 0.4312, 0.3563], ["O", 0.0315, 0.5939, 0.4673], ["Si", 0.0054, 0.403, 0.7177], ["O", 0.2552, 0.8019, 0.8628], ["Al", 0.383, 0.5485, 0.8232], ["O", 0.4622, 0.7103, 0.499], ["O", 0.6646, 0.7566, 0.4629], ["O", 0.4093, 0.0866, 0.5613], ["Si", 0.0808, 0.0023, 0.7275], ["O", 0.884, 0.2471, 0.426], ["Al", 0.034, 0.9698, 0.2169], ["O", 0.763, 0.4127, 0.4923], ["O", 0.7676, 0.2194, 0.6336], ["Al", 0.1645, 0.1081, 0.3337], ["O", 0.4343, 0.1869, 0.14], ["O", 0.5001, 0.8149, 0.0433], ["O", 0.0588, 0.1604, 0.9871], ["Si", 0.5314, 0.9077, 0.9428], ["Al", 0.2922, 0.0053, 0.5841], ["O", 0.2778, 0.5814, 0.9257], ["Al", 0.1567, 0.8908, 0.9699], ["Al", 0.2596, 0.7016, 0.2094], ["O", 0.6663, 0.32, 0.2933], ["O", 0.1594, 0.0789, 0.1792], ["O", 0.8842, 0.697, 0.13], ["O", 0.4722, 0.3152, 0.9528], ["Si", 0.5014, 0.0708, 0.1264], ["O", 0.5976, 0.5507, 0.3991], ["O", 0.2285, 0.7571, 0.0668], ["Al", 0.3357, 0.7155, 0.579], ["Si", 0.5621, 0.6755, 0.4087], ["O", 0.8733, 0.2453, 0.8754], ["O", 0.3829, 0.6858, 0.7353], ["O", 0.6172, 0.996, 0.5924], ["O", 0.2058, 0.0428, 0.6951], ["Si", 0.1814, 0.1223, 0.0373], ["Al", 0.5858, 0.8435, 0.5637], ["O", 0.7864, 0.0528, 0.0389], ["O", 0.6505, 0.3301, 0.8195], ["O", 0.8875, 0.9355, 0.1956], ["O", 0.7538, 0.5078, 0.2142], ["O", 0.3045, 0.8117, 0.3145], ["Si", 0.4002, 0.4744, 0.2148], ["O", 0.2591, 0.3664, 0.5397], ["O", 0.88, 0.8158, 0.4757], ["Al", 0.7228, 0.8036, 0.7776], ["O", 0.2538, 0.5917, 0.5745], ["Si", 0.5758, 0.3993, 0.9074], ["O", 0.8044, 0.6284, 0.5858], ["O", 0.342, 0.8641, 0.6384], ["Si", 0.8383, 0.3091, 0.5375], ["O", 0.44, 0.9776, 0.211], ["O", 0.8049, 0.9118, 0.698], ["O", 0.0035, 0.1026, 0.7747], ["Si", 0.2446, 0.4604, 0.6333], ["O", 0.9177, 0.4874, 0.7712], ["Si", 0.7603, 0.0044, 0.1717], ["O", 0.0326, 0.9479, 0.6133], ["O", 0.948, 0.3423, 0.6114], ["Al", 0.7532, 0.2346, 0.7948], ["O", 0.5175, 0.0323, 0.9919], ["Si", 0.2472, 0.3575, 0.3983], ["O", 0.2264, 0.228, 0.3713], ["O", 0.531, 0.7516, 0.2863], ["O", 0.0726, 0.9008, 0.8321], ["O", 0.0683, 0.3127, 0.8054], ["O", 0.0727, 0.7019, 0.9302], ["O", 0.1957, 0.7734, 0.5135], ["O", 0.8358, 0.7109, 0.8099], ["O", 0.687, 0.8871, 0.1739], ["Al", 0.9172, 0.8348, 0.0851], ["Al", 0.6033, 0.7735, 0.142], ["Si", 0.9999, 0.205, 0.8653], ["Al", 0.7811, 0.9846, 0.912], ["O", 0.6628, 0.8869, 0.8956], ["Al", 0.8887, 0.1114, 0.3912], ["O", 0.9631, 0.5225, 0.2637], ["O", 0.092, 0.8689, 0.3162], ["Si", 0.3639, 0.8157, 0.7753], ["O", 0.328, 0.4478, 0.7378], ["O", 0.7855, 0.0911, 0.2838], ["O", 0.8379, 0.039, 0.5196], ["Si", 0.0715, 0.5484, 0.3427], ["Al", 0.105, 0.6489, 0.5781], ["O", 0.6584, 0.4357, 0.0137], ["O", 0.8811, 0.8701, 0.9367], ["Si", 0.8015, 0.709, 0.4713], ["O", 0.263, 0.2294, 0.0144], ["O", 0.6099, 0.7755, 0.6944]]}, "run_times": ["r²SCAN and HSE06 on the channel in our DFT code, 2 runs (3 to 12 atoms): 10 to 58 s each on 16 vCPUs (AMD EPYC).", "melt, quench and vibrations of the glass with PET-MAD, 6 runs (121 atoms): 1,973 to 2,787 s each on 4 vCPUs (AMD EPYC).", "r²SCAN relaxation of the glass in our DFT code, 6 runs (121 atoms): 88 to 274 s each on 16 vCPUs (AMD EPYC).", "levels of the glass in our DFT code, once with HSE06 and twice with dielectric-dependent PBE0, 6 runs (121 atoms): 221 to 248 s each on 16 vCPUs (AMD EPYC).", "melt and quench of the film with PET-MAD, 16 runs (155 atoms): 986 to 2,612 s each on 4 vCPUs (AMD EPYC, Intel Xeon).", "relaxation of the sheet on the film with PET-MAD and D3, 16 runs (191 atoms): 326 to 920 s each on 4 vCPUs (AMD EPYC, Intel Xeon).", "r²SCAN+rVV10 relaxation of the stack in our DFT code, 16 runs (191 atoms): 73 to 183 s each on 16 vCPUs (AMD EPYC, Intel Xeon)."]}